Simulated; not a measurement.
{"formula": "NiB", "space_group": "P2_12_12_1", "property": "relaxed structure and formation energy", "method": {"name": "r²SCAN", "program": "dft", "known_error": "On alloys and other crystals with few anions or none in our tests, it missed measured formation enthalpies by 0.05 eV per atom and volumes by 1.5% on average. Its competing phases and elements may have used any of our builds. Put on one zero, their energies agreed within 0.13 meV per atom in nine of ten, but about one magnetic run in fifty ended in another state."}, "notes": ["A learned potential took the relaxation's first steps, and DFT finished it. No distortion of lower symmetry was looked for, except any that an order of spins or orbitals brings, so the crystal may be unstable against one.", "The hull is built from a list of measured and predicted phases of these elements, in the same method. Most of those were relaxed by a learned potential and then loosely by DFT, which in a few left the potential's cell as it was.", "In our tests the cohesive energies of 22 transition metals missed by 0.4 eV per atom on average, and a compound carries its elements' errors in proportion.", "The states at the Fermi level are averaged over about 0.1 eV.", "A label such as Ni1 counts that element's sites, in the structure's order.", "The formation energy is relative to ferromagnetic fcc Ni and α-rhombohedral B."], "values": {"formation_energy_eV_per_atom": -0.139, "energy_above_hull_meV_per_atom": 108, "cohesive_energy_eV_per_atom": 5.56, "band_gap_eV": 0.0, "states_at_fermi_level_per_eV_per_atom": 0.42, "unenhanced_sommerfeld_coefficient_mJ_per_K2_per_mol_of_atoms": 0.98, "density_g_per_cm3": 7.35, "volume_Å3_per_atom": 7.85, "magnetic_order": "none", "dimensions_of_bonding": 3, "is_polar": false, "nearest_neighbours_Å": {"B–B": 1.79, "Ni–B": 2.07}, "neighbours": {"Ni1": "7 B at 2.07 to 2.26 Å and 8 Ni at 2.45 to 2.75 Å", "Ni2": "8 B at 2.09 to 2.62 Å and 8 Ni at 2.45 to 2.75 Å", "B1": "2 B at 1.79 and 1.82 Å (84° apart) and 7 Ni at 2.07 to 2.39 Å", "B2": "2 B at 1.79 and 1.82 Å (140° apart) and 7 Ni at 2.09 to 2.36 Å"}, "lowest_mixture_of_other_formulas": [{"formula": "Ni4B3", "space_group": "Pnma", "share_of_atoms": 0.875, "formation_energy_eV_per_atom": -0.283, "structure_is_from": "the Materials Project"}, {"formula": "B", "share_of_atoms": 0.125}], "energy_above_that_mixture_meV_per_atom": 108}, "measured": ["Measured on NiB (Cmcm): band gap 0 eV (metallic, no gap).", "Measured on NiB (CrB type, Cmcm): density 7.13 g/cm³.", "Measured on NiB (Cmcm): density 7.195 g/cm³ (X-ray).", "Measured on NiB (Cmcm): formation enthalpy -46 kJ/mol (quoted from thermochemical reference data).", "Measured on NiB (orthorhombic, Cmcm): formation enthalpy -46.4 kJ/mol (298 K).", "Measured on NiB (Cmcm): volume 8.02 Å³/atom (diffraction)."], "structure": {"cell": {"a": 4.024, "b": 4.132, "c": 7.556}, "sites": [["Ni", "4a", 0.1173, 0.0713, 0.484], ["Ni", "4a", 0.1459, 0.6172, 0.6928], ["B", "4a", 0.1106, 0.5846, 0.4178], ["B", "4a", 0.148, 0.8512, 0.2265]], "relaxed_in": "r²SCAN", "before_relaxation": {"source": "a calculated one from the Alexandria database", "space_group": "P2_12_12_1", "cell": {"a": 4.07, "b": 4.182, "c": 7.579}, "sites": [["Ni", "4a", 0.1164, 0.0712, 0.4845], ["Ni", "4a", 0.1481, 0.6148, 0.6937], ["B", "4a", 0.1007, 0.5854, 0.4171], ["B", "4a", 0.1497, 0.8494, 0.2274]]}}, "notes_on_the_results": {"notes": ["Another structure of this formula, a measured one (COD 9008947) in space group Cmcm, lies 106 meV per atom below the crystal. That structure has a formation energy of −0.245 eV per atom and 7.9 Å³ per atom, and is listed with 4 atoms in its primitive cell. On its own mesh of k-points, that structure's gap is zero in r²SCAN.", "No lower state came from starting with parallel or opposed spins."]}, "run_times": {"relaxation_and_ground_state": ["The learned potential PET-OMat, first guess at the structure, which DFT may not use (16 atoms): 11 s on 4 vCPUs (AMD EPYC).", "r²SCAN single point, 2 runs (16 atoms): 28 s (280 k-points, light settings) and 41 s (64 k-points, spin-polarised) on 4 vCPUs (Intel Xeon).", "r²SCAN single point, 9 runs (16 atoms): from 7 s to 19 s (both of those: 280 k-points, spin-polarised, light settings) on 16 vCPUs, summing to 99 s.", "r²SCAN relaxation, 2 runs (16 atoms): 9 s (294 k-points, 5 steps) and 36 s (720 k-points, 6 steps) on 16 vCPUs.", "r²SCAN single point with band energies (16 atoms, 392 k-points, bands at 296 k-points): 15 s on 16 vCPUs (AMD EPYC).", "Together these used 48 vCPU-minutes."]}}